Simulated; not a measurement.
{"formula": "Cd2GeO4", "space_group": "Pnma", "property": "a U for most anions' p and metals' d shells, and the gap", "method": {"name": "ACBN0, starting from the crystal as relaxed in r²SCAN", "program": "Octopus 16.4; Quantum ESPRESSO 7.5", "run_in": "PBEsol+U by ACBN0", "as_run": ["Octopus calculated a U, less its J, for each shell below, from its own orbitals and occupations by ACBN0, self-consistently in PBEsol, without spin or spin–orbit coupling and with no atom moved."], "by_quantity": ["band gap: PBEsol with ACBN0's U's"], "in_general": "ACBN0 gives most anions' p shells and most metals' filled or filling d shells a U, from their Hartree–Fock energy, self-consistently in PBEsol without spin–orbit coupling. Its orbitals aren't orthogonalised, which can change gaps by 1 eV. A magnet starts from its ground state's order, and its orbitals' states aren't searched. On 67 crystals, four magnetic, our tests missed measured gaps by 0.5 eV on average, and by up to 2.4. Octopus calculates the U's and the bands, and Quantum ESPRESSO checks the gap with the same U's. Our own scripts read the gaps from them."}, "notes": ["Octopus calculated a U, less its J, for each shell below, from its own orbitals and occupations by ACBN0, self-consistently in PBEsol, without spin or spin–orbit coupling and with no atom moved.", "The band edges were sought on the k-mesh, and at the ground state's own edges and nearest valleys."], "structure": {"cell": {"a": 11.179, "b": 6.597, "c": 5.22}, "sites": [["Cd", "4a", 0, 0, 0], ["Cd", "4c", 0.2197, 0.25, 0.4883], ["Ge", "4c", 0.4017, 0.25, 0.933], ["O", "4c", 0.0471, 0.25, 0.7105], ["O", "4c", 0.4038, 0.25, 0.2668], ["O", "8d", 0.1652, 0.539, 0.2801]], "relaxed_in": "r²SCAN", "starting_structure": "a measured one from the Crystallography Open Database"}, "values": {"band_gap_by_ACBN0_in_eV": 3.43, "mean_U_of_the_most_electronegative_anion's_p_shell_by_ACBN0_in_eV": 7.0}, "notes_on_the_results": {"notes": ["Hubbard U: Cd1 4d 10.97, Cd2 4d 10.91, Ge 3d 20.55, O1 2p 6.89, O2 2p 6.94 and O3 2p 7.09 eV. No other shell gets one. A state counts towards a U by its share on that shell, so the U is smaller, often by half, where the shell's band mixes with another.", "Band gap: those U's give 3.43 eV (Quantum ESPRESSO, which checks it, gives 3.46 eV). It is direct. In plain PBEsol, on the same structure, the gap is 1.14 eV."]}, "run_times": {"this_calculation": ["Octopus, PBEsol ACBN0 self-consistent DFT+U ground state with a second run without U (28 atoms, 16 k-points, 32×40×66 real-space grid): 3.8 h on 32 vCPUs (Intel Xeon)."]}}